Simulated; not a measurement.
{"title": "A matched pair for the selective deposition of ZnO: ZnEt₂, with no inhibitor, on Mo(110) and on HfO₂", "precursor": "ZnEt₂ [diethylzinc]", "series": ["Selective deposition: each precursor, with no inhibitor, on two surfaces. The first is bare Mo(110), and the second is amorphous HfO₂ with 6.7 OH per nm²"], "method": "Plane-wave PAW DFT, on periodic slabs. Learned potentials quenched any glass and proposed the poses and paths, and r²SCAN+rVV10 refined the lowest, so it gives the structures, bond lengths and charges. The other functionals' energies are single points on those structures, with hybrids only where the slab has a gap. A lower pose or path may exist, and only a few sorts of first reaction were searched.", "known_errors": "Such calculations failed our test of whether they predict a measured selectivity. A kinetic rule, which we fixed beforehand, turned their energies into a call of growth on one surface, on the other, or with no selectivity. It was right for 22 of 50 published cases (44%), where always saying “no selectivity” is right for 25. Of the 25 selective cases it got 6 and had 3 backwards, and it called 9 of the other 25 selective. Where all the functionals agreed it was right for 19 of 38. On 24 further cases it got 11, as does that same guess. This tests the slabs, the energies and that rule together, and says nothing of any one energy's accuracy. The simpler comparisons of rates that are given here weren't tested themselves, and neither they nor the methods' agreement should be read as a forecast of whether or where a film grows. Each surface is one small, ideal patch, which is taken to stay as it is. A rate is that of the most reactive site that was found, however scarce, so a face with few such sites can seem as reactive as one with many. Steps, grain boundaries, dirt, later reactions, the precursor's decomposition in the gas and the growth of nuclei are left out, so a ratio of first steps' rates isn't a film's selectivity. This method's transition states missed our check against measurements: r²SCAN+rVV10 put 18 of 19, mostly of small molecules on silicon and metals, lower against the gas than experiments do, and was off by 0.38 eV on average (76% of their mean size, or 3.7 decades in a rate at 250 °C), and rev-vdW-DF2 by 0.30 eV (59%). A second check judged r²SCAN+rVV10's mean errors by pass marks that we fixed beforehand. Its measurements are mostly of small molecules, and its desorptions mostly of weakly bound ones, near 200 K. The 55 free-energy barriers to desorption from metals were 22% off, mostly too high, which passes, but is no better than guessing one value for all (rev-vdW-DF2 was 30% off, mostly too low, and misses). Without Au and Ag r²SCAN+rVV10's error is 32%, which would miss. The 31 on bare oxides and graphite were 18% off, which passes (rev-vdW-DF2 was 29% off, and misses). The 20 prefactors of desorption were 1.5 decades off, mostly too high, which only just passes, but is no better than guessing one value for all. The 16 free-energy barriers to a first reaction on metals were 26% off, mostly too low, which misses (rev-vdW-DF2 was 26% off, mostly too low, and misses). The 14 free-energy barriers to a layer's decomposition on metals were 51% off, mostly too high, which misses, and is no better than guessing one value for all (rev-vdW-DF2 was 50% off, and misses). The worst was four times too high, in a perfect layer that left its fragments no free site, and 3 more layers gave no value. The 10 chances that a precursor reacts at a collision were 4.2 decades off, too high in 8, which misses, and is no better than guessing one value for all (rev-vdW-DF2 was 4.0 decades off, too high in 8, and misses). About half of those references are our estimates from the dose that saturates a face, whereas the calculation is for its best site. The 12 chances that H₂ or CH₄ reacts at a collision with a metal were 1.6 decades off, too high in 12, which passes (rev-vdW-DF2 was 1.0 decades off, too high in 10, and passes). The 43 full layers' densities were 27% off, which misses. On metals the outcome was right for 42 of 43 molecules that react on heating, and 18 of 27 that leave whole, which misses. Another 5 of its slowest cases hadn't ended. No rate was checked for a precursor of Mo, Ru or Hf, on a native oxide, or for any precursor on a layer.", "definitions": "Energies are electronic ones, in eV, with no zero-point term. A binding energy, a top and a reaction energy count from the surface and the molecule apart, and are negative where they lie lower. A reaction's top is its highest saddle, or what stands in for one, and its products may lie higher still. Its barrier is that top above the whole molecule's bound state, as it's given. No barrier was searched between that state and the gas or a path's start, so the desorption barrier is taken as the binding's size. A reaction's values are those of the site where its path was followed, and its product may lie lower at another. A table of the fastest reaction's rates takes each method's own fastest at each temperature. A star marks what is bound to the surface, and ·H a molecule or ligand that has taken up a hydrogen.", "rates": {"about": "Rates are by transition-state theory, from each named method's energies on r²SCAN+rVV10's structures, with a value for each temperature. The spread is the range of the methods' logarithms. rev-vdW-DF2 and optB88-vdW are close kin, so their agreement shows little. Gases are ideal, with their translation, rigid rotation, symmetry number and spin. Calculated vibrations are r²SCAN+rVV10's harmonic ones, of the whole molecule and of the surface's light atoms that it engages. A small imaginary one counts as real, and any under 50 cm⁻¹ is raised to that. Estimated vibrations come from a rule of ours, which turns a gas's rigid motions into soft vibrations and is fitted to calculated ones, so their prefactors are only typical ones. On 919 calculated states, most of them outside that fit, it misses the free energy's thermal part by 12% on average (about 13-fold in a rate at 280 °C), and by far more with bulky ligands, so it's shifted to match a like calculated state where there is one. Every site is taken to cover 0.2 nm², to match the calculated one, to ignore its neighbours and to trap each molecule that strikes it while it's empty. Desorption follows from that by detailed balance. “At once” marks a constant over kT/h, about 10¹³ s⁻¹, where this theory fails and no spread is given. A reaction's rate is how fast an unreacted site is converted for good, if that were its only reaction. A product can fall back until its by-product leaves, or until a further step uses it up, which is assumed to take a second. Only the time that a site spends unreacted is counted, so a rate can exceed that step's. An H atom that splits off an arriving molecule on a metal is assumed not to return. The rate includes the wait for a molecule, so it can't exceed the collisions, and methods that all reach that limit may still differ on the barrier. Tunnelling, other conformers and a weakly bound molecule's free gliding are left out, so the spread isn't the whole error. These are single steps on an ideal face, and not rates of growth.", "celsius": [150, 250, 350], "pressures_Pa": {"precursor": 10}}, "surfaces": {"Mo(110)": {"is": "bare Mo(110)", "work_function_eV": {"r²SCAN+rVV10": 4.74}}, "HfO₂": {"is": "amorphous HfO₂ with 6.7 OH per nm²", "note": "This is one patch of 1.2 nm² of one glass, whose sites differ from each other and from other patches'.", "slab's_band_edges_from_the_vacuum_eV": {"r²SCAN+rVV10": {"highest_filled": -5.69, "lowest_empty": -1.4}, "HSE06-D3(BJ)": {"highest_filled": -6.39, "lowest_empty": -1.07}}}}, "precursor_on_the_clean_surfaces": {"Mo(110)": {"cell": "1.12 nm², 64 atoms before the gas, 3×3 k-points and 510 eV", "whole_molecule": {"held_by": "4 bonds between its Zn and the face's Mo and 1 bond between its C and the face's Mo", "shortest_distances_Å": {"its Zn to the face's Mo": 2.58, "its C to the face's Mo": 2.37}, "its_most_stretched_bond": "Zn–C, by 15%", "bader_charge_of_the_bound_molecule_e": -0.44, "binding_energy_eV": {"r²SCAN+rVV10": -2.04, "rev-vdW-DF2": -1.68, "optB88-vdW": -1.68, "spread": "0.36 eV (18%)"}, "vibrations": "calculated", "desorption": {"log10_prefactor_per_second_at_250_C": 17.2, "log10_rate_constant_per_second": {"r²SCAN+rVV10": [-6.7, -2.1, 1.0], "rev-vdW-DF2": [-2.4, 1.4, 3.9], "optB88-vdW": [-2.4, 1.4, 3.9], "spread": [4.3, 3.5, 2.9]}}}, "fastest_reaction_by_r²SCAN+rVV10_at_250_C": {"equation": "ZnEt₂ → C₄H₉Zn* + H*, by C–H scission", "doubts": ["Some of these results are doubtful; see the notes after them."], "sort": "scission of one of its C–H bonds", "lengths_at_its_top_Å": {"C–H, parting": 1.66}, "bader_charge_of_the_gas's_atoms_at_its_end_e": -1.33, "barrier_eV": {"r²SCAN+rVV10": 0.32, "rev-vdW-DF2": 0.26, "optB88-vdW": 0.28, "spread": "0.06 eV (19%)"}, "top_eV": {"r²SCAN+rVV10": -1.72, "rev-vdW-DF2": -1.42, "optB88-vdW": -1.4, "spread": "0.32 eV (19%)"}, "reaction_energy_eV": {"r²SCAN+rVV10": -3.25, "rev-vdW-DF2": -2.85, "optB88-vdW": -2.74, "spread": "0.51 eV (16%)"}, "vibrations": "calculated and estimated", "log10_prefactor_per_second_at_250_C": 13.3, "notes_on_the_results": {"doubts": ["In its product's settled form a further bond (Zn–C) is 37% longer than in the gas, and so has all but parted.", "Its reaction energy is that of a lower form of the product, to which no way was calculated."]}}, "log10_rate_of_the_fastest_reaction_per_site_per_second": {"r²SCAN+rVV10": [4.4, 4.3, 4.3], "rev-vdW-DF2": [4.4, 4.3, 4.3], "optB88-vdW": [4.4, 4.3, 4.3], "spread": [0.0, 0.0, 0.0]}, "other_reactions": [{"equation": "ZnEt₂ → ZnEt* + Et*", "doubts": ["Some of these results are doubtful; see the notes after them."], "r²SCAN+rVV10": {"top_eV": -2.01, "reaction_energy_eV": -2.75}, "notes_on_the_results": {"doubts": ["Its saddle is very loose, or another motion's."]}}, {"equation": "ZnEt₂ → ZnC₂H₅* + C₂H₅*", "no_result": "DFT followed it, but its top, its product or its rate was unsound, so its values are left out. As calculated it wasn't clearly faster than those that are given, though it might be."}]}, "HfO₂": {"cell": "1.19 nm², 105 atoms before the gas, 1×1 k-points and 540 eV", "whole_molecule": {"held_by": "1 bond between its Zn and the face's Hf", "shortest_distances_Å": {"its Zn to the face's Hf": 3.29}, "bader_charge_of_the_bound_molecule_e": -0.04, "binding_energy_eV": {"r²SCAN+rVV10": -1.06, "rev-vdW-DF2": -0.75, "optB88-vdW": -1.0, "HSE06-D3(BJ)": -1.16, "ωB97M-V": -1.09, "spread": "0.41 eV (39%)"}, "vibrations": "calculated", "desorption": {"log10_prefactor_per_second_at_250_C": 17.2, "log10_rate_constant_per_second": {"r²SCAN+rVV10": [5.5, 7.8, 9.3], "rev-vdW-DF2": [9.3, 10.9, 11.9], "optB88-vdW": [6.3, 8.4, 9.8], "HSE06-D3(BJ)": [4.4, 6.9, 8.5], "ωB97M-V": [5.2, 7.5, 9.1], "spread": [4.9, 4.0, 3.4]}}}, "fastest_reaction_by_r²SCAN+rVV10_at_250_C": {"equation": "O–H* + ZnEt₂ → O–ZnEt* + C₂H₆", "sort": "exchange of its Et with the face's O–H", "lengths_at_its_top_Å": {"O–H, parting": 1.21, "Zn–C, parting": 2.11, "H–C, forming": 1.45, "Zn–O, forming": 2.64}, "barrier_eV": {"r²SCAN+rVV10": 0.61, "rev-vdW-DF2": 0.57, "optB88-vdW": 0.7, "HSE06-D3(BJ)": 0.71, "ωB97M-V": 0.83, "spread": "0.26 eV (43%)"}, "top_eV": {"r²SCAN+rVV10": -0.45, "rev-vdW-DF2": -0.18, "optB88-vdW": -0.31, "HSE06-D3(BJ)": -0.46, "ωB97M-V": -0.27, "spread": "0.28 eV (62%)"}, "reaction_energy_with_the_by_product_in_the_gas_eV": {"r²SCAN+rVV10": -1.92, "rev-vdW-DF2": -1.64, "optB88-vdW": -1.78, "HSE06-D3(BJ)": -1.97, "ωB97M-V": -1.89, "spread": "0.33 eV (17%)"}, "the_same_with_the_product_settled_to_a_lower_form_which_the_rates_do_not_use_eV": {"r²SCAN+rVV10": -2.03, "rev-vdW-DF2": -1.72, "optB88-vdW": -1.88, "HSE06-D3(BJ)": -2.07, "ωB97M-V": -2.01, "spread": "0.35 eV (17%)"}, "desorption_barrier_of_the_by_product_eV": {"r²SCAN+rVV10": 0.31, "rev-vdW-DF2": 0.23, "optB88-vdW": 0.3, "HSE06-D3(BJ)": 0.31, "ωB97M-V": 0.33, "spread": "0.10 eV (32%)"}, "vibrations": "calculated", "log10_prefactor_per_second_at_250_C": 12.0}, "log10_rate_of_the_fastest_reaction_per_site_per_second": {"r²SCAN+rVV10": [4.2, 3.5, 2.8], "rev-vdW-DF2": [1.4, 0.9, 0.6], "optB88-vdW": [2.9, 2.1, 1.6], "HSE06-D3(BJ)": [4.1, 3.5, 2.8], "ωB97M-V": [2.4, 1.8, 1.3], "spread": [2.8, 2.6, 2.2]}, "other_reactions": [{"equation": "ZnEt₂ → ZnEt* + Et*", "doubts": ["Some of these results are doubtful; see the notes after them."], "r²SCAN+rVV10": {"top_eV": -0.54, "reaction_energy_eV": -0.72}, "notes_on_the_results": {"doubts": ["At 250 °C its product mostly falls back.", "Its reaction energy is that of a lower form of the product, to which no way was calculated."]}}]}}, "comparison": {"about": "These are calculated steps on ideal slabs, and no forecast of whether or where a film grows, even where the methods agree. A rule that we built on such steps called 22 of 50 published cases of selective deposition rightly (44%), where always saying “no selectivity” gets 25. What follows comes from the same states as the rates above. The precursor's uptake is how often an empty site gains it for at least a second. Where the bound molecule stays that long, every collision is assumed to count, less any that a calculated saddle before that state turns back. Otherwise it's the collisions times the chance of its likeliest reaction that leaves its central atom there. It has a range where a product can fall back or carry that atom off, or where the whole molecule, if it ignored its neighbours, would fill most sites but leaves within a second, as the further step that uses that state up takes a second or no time. Where r²SCAN+rVV10 has a by-product leave within that second, its calculated exit is the further step, and gives no range.", "log10_of_the_precursor's_uptake_on_Mo(110)_over_that_on_HfO₂": {"r²SCAN+rVV10": [0.2, 0.8, 1.5], "rev-vdW-DF2": [2.9, 3.4, 3.7], "optB88-vdW": [1.5, 2.2, 2.7], "spread": [2.7, 2.6, 2.2]}, "at_250_C": "By r²SCAN+rVV10, on Mo(110) the precursor binds by 2.0 eV and stays, and is assumed to be taken up at every collision, which is an upper limit, as any barrier on its way in is left out. On HfO₂ the precursor is taken up by reacting (O–H* + ZnEt₂ → O–ZnEt* + C₂H₆), at about 10^3 s⁻¹. Its calculated uptake is within tenfold on the two by r²SCAN+rVV10, but at least tenfold faster on Mo(110) by rev-vdW-DF2 and optB88-vdW. It's over 1 s⁻¹ on both by all 3 methods."}, "run_times": {"about": "Measured hours of all the calculations that this pair draws on, most of which other records share. A card is a GPU.", "programs": ["dft", "dft", "PET-MAD-S 1.6.0", "simple-dftd3 1.7"], "r²SCAN+rVV10": {"core_hours": 441.6}, "rev-vdW-DF2": {"core_hours": 30.96}, "optB88-vdW": {"core_hours": 32.45}, "HSE06-D3(BJ)": {"core_hours": 29.3, "card_hours": 0.01}, "ωB97M-V": {"core_hours": 188.64, "card_hours": 0.01}, "searches, and other runs": {"core_hours": 119.57, "card_hours": 0.08}}}